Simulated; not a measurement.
{"formula": "SnSbTeSe2", "space_group": "P2_1/m", "property": "band gap", "method": {"name": "HSE06, without phonons or spin–orbit coupling, but for the values that name the coupling", "program": "dft", "known_error": "In our tests HSE06 closed several narrow gaps, of up to 0.3 eV, and an optical one of 0.75 eV. A zero can also be false where the real crystal has a lower symmetry."}, "notes": ["The calculation keeps the crystal's symmetry, so it could miss a gap that needs orbitals or charges to order, or atoms to pair."], "structure": {"cell": {"a": 7.103, "b": 3.989, "c": 11.396, "beta": 107.88}, "sites": [["Sn", "2e", 0.1341, 0.25, 0.1413], ["Sb", "2e", 0.2548, 0.25, 0.4929], ["Te", "2e", 0.0113, 0.25, 0.6845], ["Se", "2e", 0.506, 0.25, 0.352], ["Se", "2e", 0.7508, 0.25, 0.9853]], "relaxed_in": "r²SCAN+rVV10", "starting_structure": "a calculated one from the Alexandria database"}, "values": {"band_gap_eV": 0.0, "band_gap_with_spin_orbit_eV": 0.0}, "ground_state": {"method": "r²SCAN+rVV10", "program": "dft", "energy_above_hull_meV_per_atom": 74, "band_gap_eV": 0.0, "band_gap_with_spin_orbit_eV": 0.0, "magnetic_order": "none"}, "notes_on_the_results": {"notes": ["When HSE06 is made self-consistent with spin–orbit coupling, there is still no gap."]}, "run_times": {"this_property": ["HSE06 single point with band energies (10 atoms, 48 k-points, bands at 9 k-points): 4.8 min on 16 vCPUs (AMD EPYC).", "r²SCAN+SOC single point with band energies (10 atoms, 100 k-points, with a search for the band edges over many further k-points): 35 s on 16 vCPUs (AMD EPYC).", "HSE06+SOC single point with band energies (10 atoms, 48 k-points, bands at 2 k-points): 35 min on 32 vCPUs (AMD EPYC).", "r²SCAN single point (10 atoms, 36 k-points): 11 s on 4 vCPUs (AMD EPYC).", "r²SCAN single point (10 atoms, 336 k-points): 15 s on 16 vCPUs (AMD EPYC).", "r²SCAN single point with band energies (10 atoms, 150 k-points, bands at 241 k-points): 19 s on 16 vCPUs (AMD EPYC).", "Together these used 20 vCPU-hours."]}}